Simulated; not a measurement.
{"material": "amorphous Si₃₇Ge₈Se₅₅", "family": "selector and phase-change alloys", "design": {"base": "Se", "second": "Ge", "second_percent": 8, "third": "Si", "third_percent": 37, "fourth": null, "fourth_percent": 0}, "nominal_atomic_percent": {"Ge": 8.0, "Se": 55.0, "Si": 37.0}, "method": "A learned potential (a NEP) cooled 6 melts of about 100 atoms (starting temperature 1200 K) at 0.7 K/ps, under 0.3 GPa, and another, PET-MAD, annealed them. r²SCAN+rVV10 then relaxed each glass's atoms and volume at 0 K. The melts were cooled under a load, which was chosen to bring six trial glasses near their measured densities. So fast a quench leaves more disorder than a real glass has, and the composition may really crystallise or unmix. VASP then calculated the cells in r²SCAN+rVV10 at one k-point, without spin. A cell counts as relaxed if no force is over 0.15 eV/Å. A learned potential proposes how the ions follow a strain or a field, and directions in which it slides are pinned. That can leave one cell's modulus a fifth too high. The moduli are Voigt's averages, an upper bound. Neighbours are counted within 0.4 Å of the sum of their covalent radii but not across four-membered rings, and their means are over the atoms. The mean bond length averages each kind of bond's median. The formation energy is from the elements' crystals and molecules, whose runs had their own cutoff and k-meshes, with no correction. The electrons' responses are plain r²SCAN's. The spectrum is of independent electrons on a finer mesh, with the empty bands raised by HSE06's shift. Tauc's line is fitted where α is 100,000 to 400,000 per cm. The index is at 1550 nm, from that spectrum alone. The index leaves out the defects' absorption, below the Tauc gap or under 0.25 eV in r²SCAN. A nearly gapless cell's index can be a fifth from the others'.", "check_against_measurements": {"summary": "Against measurements on chalcogenide films and glasses, this method's mean error, and its root-mean-square error in a change, were: density 3% low and 4% (32 cases, and 1 with no value); Young's modulus 14% low and 20% (32 cases); index 7% high and 11% (18 cases); dielectric constant κ 4% high and 24% (8 cases, and 2 with no value); Tauc gap 22% low and 29% (27 cases). Over amorphous materials of all sorts, they were 1% high and 2% for 50 bond lengths, and 1% high and 13% for 53 coordination numbers. Between like materials the Tauc gap did no better than predicting no change. There were too few cases to judge dielectric constant κ. No formation energy or thermal conductivity was compared.", "properties": {"density": {"bar": "met", "least_change_taken_as_resolved": "10%"}, "Young's modulus": {"bar": "missed, with an error in a change of 20%, against a bar of 13% and 44% for predicting no change", "least_change_taken_as_resolved": "22%"}, "refractive index": {"bar": "missed, with an error in a change of 11%, against a bar of 3.5% and 22% for predicting no change", "least_change_taken_as_resolved": "13%"}, "mean bond length": {"bar": "missed, with an error in a change of 2.7% among films, against a bar of 2% and 22% for predicting no change", "least_change_taken_as_resolved": "4%"}, "mean coordination number": {"bar": "missed, with an error in a change of 13% (15% among films), against a bar of 10% and 69% for predicting no change", "least_change_taken_as_resolved": "17%"}}, "failed": {"Tauc gap, between like materials": "an error in a change of 29%, against a bar of 9% and 24% for predicting no change"}}, "remarks": ["Tauc's line is fitted to the cells' mean r²SCAN spectrum of independent electrons, raised by that much, where α is 100,000 to 400,000 cm⁻¹."], "density_g_per_cm3": {"mean": 3.518, "standard_error": 0.028, "cells": 6}, "youngs_modulus_gpa": {"mean": 25.115, "standard_error": 1.415, "cells": 6}, "refractive_index": {"mean": 2.5, "standard_error": 0.013, "cells": 4}, "static_dielectric_constant": {"mean": 8.544, "standard_error": 0.132, "cells": 4}, "tauc_gap_ev": {"mean": 1.872, "standard_error": 0.045, "cells": 4}, "mean_coordination": {"mean": 2.873, "standard_error": 0.004, "cells": 6}, "mean_bond_length_angstrom": {"mean": 2.339, "standard_error": 0.001, "cells": 6}, "formation_energy_ev_per_atom": {"mean": -0.267, "standard_error": 0.002, "cells": 6}, "reuss_lower_bound_on_youngs_modulus_gpa": 22.268, "neighbours": {"Ge": {"Ge": {"number": 0.542, "median_distance_angstrom": 2.56}, "Se": {"number": 1.771, "median_distance_angstrom": 2.511}, "Si": {"number": 0.896, "median_distance_angstrom": 2.428}}, "Se": {"Ge": {"number": 0.258, "median_distance_angstrom": 2.511}, "Si": {"number": 1.809, "median_distance_angstrom": 2.299}}, "Si": {"Ge": {"number": 0.194, "median_distance_angstrom": 2.428}, "Se": {"number": 2.689, "median_distance_angstrom": 2.299}, "Si": {"number": 1.117, "median_distance_angstrom": 2.363}}}, "spectrum": {"note": "Near and below the gap it includes the defect states that so fast a quench leaves.", "photon_energy_ev": [0.9, 1.4, 1.9, 2.4, 2.9, 3.4, 3.9, 4.4, 4.9], "epsilon_2": [0.0, 0.119, 0.532, 1.162, 2.61, 4.206, 5.651, 6.818, 7.969]}, "notes_on_the_results": {"remarks": ["HSE06's highest filled and lowest empty levels at Γ, which may be a defect's, lie 1.09, 1.30, 1.41, 1.75 eV apart in the cells. It puts the six levels on each side of the gap 0.49 eV further apart, on average, than r²SCAN does.", "The cells' own indices are 2.472, 2.482, 2.524, 2.522, and those cells' mean density is 3.525 g/cm³."]}, "run_times": ["melt and quench on a learned NEP in LAMMPS, and an anneal on PET-MAD-S 1.6, 6 runs (100 atoms): 1,451 to 1,499 s each on 4 vCPUs (AMD EPYC).", "r²SCAN+rVV10 relaxation in VASP, 6 runs (100 atoms): 533 to 1,262 s each on 16 vCPUs (AMD EPYC).", "r²SCAN response to a field in VASP, 4 runs (100 atoms): 797 to 1,619 s each on 16 vCPUs (AMD EPYC, Intel Xeon).", "r²SCAN+rVV10 force constants in VASP, 4 runs (100 atoms): 374 to 1,028 s each on 16 vCPUs (AMD EPYC, Intel Xeon).", "r²SCAN+rVV10 elastic constants in VASP, 6 runs (100 atoms): 660 to 1,510 s each on 16 vCPUs (AMD EPYC, Intel Xeon).", "HSE06 levels in VASP, 4 runs (100 atoms): 98 to 235 s each on 16 vCPUs (AMD EPYC, Intel Xeon).", "r²SCAN optical spectrum in VASP, 4 runs (100 atoms): 306 to 551 s each on 16 vCPUs (AMD EPYC, Intel Xeon)."]}